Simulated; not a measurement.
{"formula": "Zn2In2Ga15", "space_group": "R-3m", "property": "Bader charges", "method": {"name": "r²SCAN, with Bader's analysis of the density", "program": "our DFT code", "known_error": "In our tests on over 100 crystals, our DFT code's and VASP's mean charges of an element differed by 0.01 e in the median, and by about 0.3 e at most, in perchlorates, where our DFT code's match a calculation with all the electrons."}, "notes": ["Sites are numbered by element in the order of the structure's list, and are given only where an element's atoms differ by 0.05 e or more.", "A Bader charge is not an oxidation state: in a salt it's usually smaller, and in an alloy it also counts how the atoms share the space.", "Our own script averages the atoms' charges, and gives any maximum of the density on a bond between two like atoms of a non-metal or metalloid to those atoms.", "Electrons between the atoms, as in an electride, count as an atom's unless the density has a maximum there."], "caution": "The crystal's structure or ground state is in some doubt; see the notes after the results.", "values": {"mean_charges_e": {"Zn": 0.05, "In": 0.24, "Ga": -0.04}, "charges_of_unlike_sites_e": {"Ga1": 0.03, "Ga2": -0.05, "Ga3": -0.06}, "mean_basin_volumes_Å3": {"Zn": 17.9, "In": 24.0, "Ga": 19.3}}, "structure": {"cell": {"a": 9.409, "c": 14.599}, "sites": [["Zn", "6c", 0, 0, 0.1951], ["In", "6c", 0, 0, 0.3921], ["Ga", "9d", 0.5, 0, 0.5], ["Ga", "18f", 0.2674, 0, 0], ["Ga", "18h", 0.1713, 0.8287, 0.4394]], "relaxed_in": "r²SCAN", "starting_structure": "a calculated one from the Alexandria database"}, "ground_state": {"method": "r²SCAN", "program": "our DFT code", "energy_above_hull_meV_per_atom": 139, "magnetic_order": "none"}, "notes_on_the_results": {"notes": ["The remaining notes are on the crystal's structure and ground state.", "The crystal's relaxation moved far from the starting structure."]}, "run_times": {"this_property": ["Our DFT code, r²SCAN single point with Bader charges (19 atoms, 7×7×7 k-mesh): 18 s on 16 vCPUs (Intel Xeon)."]}}